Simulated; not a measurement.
{"formula": "Rb2CuMnI6", "space_group": "Cm", "property": "orbital make-up of the electronic states", "method": {"name": "r²SCAN+U+rVV10 (U = 1.7 eV on Mn), with Löwdin's projections of the states", "program": "our DFT code", "known_error": "In our tests on eleven compounds of Cr to Ni, VASP's U, which acts on other orbitals than our DFT code's, gave the d states 1 to 9 points more of the valence edge, in one made the lowest empty state another band's, and moved the d states' centre up by up to 0.4 eV and the anion's p down by up to 0.6 in the five where those were compared, while another choice of orbitals often changes a share by 10 to 60% of itself."}, "notes": ["Our DFT code projects the states on free atoms' orbitals, made orthogonal by Löwdin's method, and our own script averages over energy, so counts and shares are approximate.", "A shell's centre is the mean energy of the middle 80% of its filled states, over all its element's atoms, and its marks are the means around their 10% and 90% points. Its count includes its share of the bonds, so a formally empty shell has one too.", "Energies are from the Fermi level, and states are counted down to −12 eV, or −17 for Rb 4p and I 5p. A shell may have gaps between its marks, so its centre is a mean and needn't be a level. Weight in a distant band can pull a mark far out, and the centre too.", "The U lowers the filled states of the shell that it acts on and raises the empty ones, so these figures depend on its size.", "Densities of states are of both spins, and are converged to about 5%, except beside narrow peaks and in dips. Those at the Fermi level are averaged over about 0.1 eV, so beside a steep edge they take in its tail.", "The empty d shell of Rb isn't projected on, though those of Ca, Sr and Ba are. So the other atoms' figures take in part of that weight, and can read up to about a fifth higher than they would beside one of those three.", "The rest of the states lies in shells that aren't named, such as most elements' outer s, or in no orbital, as between the atoms. Most metals' empty p shells aren't projected on, so their neighbours' counts and shares take in part of that weight.", "These states are calculated without spin–orbit coupling, which would split I 5p and Rb 4p.", "The remaining notes are on the crystal's structure and ground state.", "r²SCAN binds monovalent Cu in halides too weakly against divalent Cu and the metal, by 0.3 to 0.5 eV for each Cu atom in our tests against measurement. So it makes the real CuCl, CuBr and CuI unstable, and halides with less Cu too stable.", "r²SCAN+U+rVV10 can choose the wrong magnetic order, or give one to a crystal that really has none."], "caution": "The crystal's structure or ground state is in some doubt; see the notes after the results.", "structure": {"cell": {"a": 13.264, "b": 8.042, "c": 8.823, "beta": 126.69}, "sites": [["Rb", "2a", 0, 0, 0], ["Rb", "2a", 0.4928, 0, 0.5278], ["Cu", "2a", 0.2333, 0, 0.6482], ["Mn", "2a", 0.7654, 0, 0.2692], ["I", "2a", 0.0265, 0, 0.6063], ["I", "2a", 0.4663, 0, 0.915], ["I", "4b", 0.2029, 0.2655, 0.4448], ["I", "4b", 0.2893, 0.2553, 0.0814]], "relaxed_in": "r²SCAN+U+rVV10 (U = 1.7 eV on Mn)", "starting_structure": "a calculated one from the Alexandria database"}, "values": {"filled_shells": {"Rb 4p": {"electrons_per_atom": 6.0, "centre_eV": -10.59, "lower_mark_eV": -10.6, "upper_mark_eV": -10.5}, "Cu 3d": {"electrons_per_atom": 9.7, "centre_eV": -1.94, "lower_mark_eV": -3.1, "upper_mark_eV": -0.7}, "Mn 3d": {"electrons_per_atom": 5.3, "centre_eV": -4.34, "lower_mark_eV": -4.7, "upper_mark_eV": -2.2}, "I 5p": {"electrons_per_atom": 5.5, "centre_eV": -1.95, "lower_mark_eV": -3.8, "upper_mark_eV": -0.6}}, "states_at_the_fermi_level_per_eV_per_atom": 0.095, "mean_states_per_eV_per_atom_in_ranges_from_the_fermi_level": {"−1.5 to 0 eV": 1.14, "−0.3 to 0 eV": 0.14, "0 to 0.3 eV": 0.33, "0 to 1.5 eV": 0.067}, "shares_at_the_fermi_level_percent": {"I 5p": 69, "Cu 3d": 23, "Mn 3d": 6, "the rest": 3}, "states_at_the_fermi_level_per_eV_per_atom_of_its_element": {"Cu 3d": 0.22, "Mn 3d": 0.06, "I 5p": 0.11}}, "ground_state": {"method": "r²SCAN+U+rVV10", "program": "our DFT code", "energy_above_hull_meV_per_atom": 58, "magnetic_order": "ferromagnetic", "kind_of_order_is_decided_in_this_method": false}, "notes_on_the_results": {"notes": ["Within 1.5 eV of the Fermi level the density of states, per eV and atom and averaged over about 0.1 eV, is highest (1.63) at −1.10 eV. Within 1.5 eV of the Fermi level it is lowest (0.000) at +1.45 eV.", "The remaining notes are on the crystal's structure and ground state.", "The crystal's relaxation moved far from the starting structure.", "The magnetic order is undecided, since the lowest states are too close to rank with confidence.", "The electrons with a U may settle in several states, and this is the lowest that a search found in this cell.", "The crystal comes out as a metal with its U, which suits insulators: a U favours moments, and an order of charges or orbitals that would open a gap can be missed.", "Spin–orbit coupling takes the ground state's density of states at the Fermi level from 0.10 to 0.12 per eV per atom."]}, "run_times": {"this_property": ["Our DFT code, r²SCAN+U+rVV10 single point with density of states (10 atoms, 6×6×6 k-mesh, 11×11×11 k-mesh for the density of states, spin-polarised): 12 min on 16 vCPUs (Intel Xeon)."]}}